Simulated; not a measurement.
{"material": "amorphous Si₀.₇Be₀.₃O₁.₇ on monolayer MoS₂", "family": "amorphous insulators on monolayer channels", "design": {"channel": "MoS2", "host": "Si", "guest": "Be", "share": 0.3, "nitrogen": 0}, "what": "one periodic stack of amorphous Si₀.₇Be₀.₃O₁.₇ and monolayer MoS₂, with two interfaces", "formula": "Be15Mo12H8O89S24Si35", "method": "A stack is periodic, with one perfect trigonal prismatic sheet of 12 formula units between the two faces of a film of the insulator. The film was melted and quenched alone by the learned potential PET-MAD, with every mass set to 25 u, and four hydrogens on each face, which extra anions balance (two H₂O in an oxide). Restraints kept it within 21 Å, the anions apart, and each hydrogen on an anion near its face. That potential, with D3's dispersion, laid the sheet on the film and set the stack's height. Then r²SCAN+rVV10 relaxed its atoms for up to about eight steps at Γ, and r²SCAN at one other k-point lined up the sheet and the film's middle by the potentials at their atoms. The insulator's edges are medians over 6 cells of the glass alone, which PET-MAD quenched and r²SCAN relaxed. They are from PBE0 with 1/ε∞ of exact exchange, in one snapshot of PET-MAD's zero-point and 300 K vibrations. The sheet is cut from the 2H crystal, as r²SCAN+rVV10 relaxes that. Its edges are the free sheet's in HSE06, each moved as spin–orbit coupling moves r²SCAN's. The code is our DFT code, but for the crystal, the spin–orbit shifts and the glass's ε∞, which are VASP's.", "check_against_measurements": {"summary": "This method failed its check, against 20 barriers for holes by photoemission on MoS₂ and WS₂ of one or more layers. A change of insulator was 1.31 eV off (root mean square), where 0.5 was allowed and predicting no change gives 1.28. The values were 1.0 eV off, and the worst, one each of TiO₂ and ZnO, 2.5 eV. Three changes of channel on silica were 0.95 eV off, against 0.57. Six conduction edges by internal photoemission were from 0.4 eV too low to 1.4 eV too high. These figures are from before hydrogen was tethered to the anions in the melt. The channel's gap, which the barrier for electrons subtracts, is unchecked, as are the density, the permittivity and the bonds.", "properties": {}}, "caveats": ["The barriers rest on the dipoles of the film's faces, which the potential and the assumed amount of hydrogen set, and the standard errors leave that out. The potential feels no long-range field, and nothing keeps a film unpolarised. So a stack's barriers are for the film's middle, between faces whose own can differ by 2 eV. An insulator that is grown on a sheet may meet it quite differently, and its screening of the sheet's gap isn't included.", "A stack has a gap if r²SCAN gives it over 0.3 eV at its one k-point. The others are averaged in, and the mean is unsound if they are the majority.", "By our own rule, a cell is partly crystallised if its cations' strongest Bragg peak is over half a perfect crystal's. Glassy ones have 0.15 to 0.4 of it, and some lie between.", "The hybrid's gaps of these glasses can miss those of real films by about 2 eV either way. Silica's is 9.9 eV against a measured 8.9 (Afanas'ev and Stesmans, 2000).", "The quick quench leaves defects in some films, such as molecules of water, or silicon with under four anions."], "against_photoemission": "This very pair wasn't compared. In the check's SiO₂ on monolayer MoS₂, the insulator's conduction edge over the channel's valence edge is 1.41 eV above one group's measured value. In the check's SiO₂ on multilayer MoS₂, the insulator's conduction edge over the channel's valence edge is 0.97 eV above one group's measured value. This design may miss by another amount.", "this_stack": {"electron_barrier_ev": 2.716, "hole_barrier_ev": 4.241, "r2scan_gap_at_one_k_point_ev": 2.119}, "mean_of_all_stacks": {"electron_barrier_ev": 3.12, "hole_barrier_ev": 3.838, "percent_with_a_gap": 87.5}, "partly_crystallised": false, "strongest_bragg_peak_of_the_cations": 0.201, "closest_pair_across_without_hydrogen": {"atoms": "S–O", "angstrom": 2.91}, "hydrogens_on_no_anion": 0, "oxygens_with_two_or_more_hydrogens": 1, "silicons_with_under_four_anions": 0, "quench_ps": 13.8, "structure_from_learned_potential": {"lattice_angstrom": [[11.0, 0.0, 0.0], [-5.5, 9.526, 0.0], [0.0, 0.0, 26.648]], "sites_fractional": [["Mo", 0.1507, 0.6766, 0.0522], ["S", 0.8141, 0.3431, 0.9959], ["S", 0.8177, 0.3441, 0.1118], ["Mo", 0.3165, 0.0094, 0.0522], ["S", 0.9831, 0.6754, 0.9943], ["S", 0.9856, 0.6782, 0.111], ["Mo", 0.1506, 0.1772, 0.0524], ["S", 0.8177, 0.8437, 0.9936], ["S", 0.818, 0.844, 0.1102], ["Mo", 0.317, 0.5098, 0.0522], ["S", 0.9848, 0.1777, 0.994], ["S", 0.9842, 0.1771, 0.1107], ["Mo", 0.4832, 0.8434, 0.0518], ["S", 0.1507, 0.5102, 0.9941], ["S", 0.1512, 0.5114, 0.1107], ["Mo", 0.4828, 0.3433, 0.0526], ["S", 0.1501, 0.0106, 0.9941], ["S", 0.1504, 0.0106, 0.1107], ["Mo", 0.6505, 0.6774, 0.0521], ["S", 0.317, 0.343, 0.9941], ["S", 0.3164, 0.3436, 0.1108], ["Mo", 0.8179, 0.0105, 0.0521], ["S", 0.4839, 0.6768, 0.9936], ["S", 0.484, 0.6787, 0.1098], ["Mo", 0.6496, 0.1769, 0.0534], ["S", 0.3165, 0.8428, 0.9937], ["S", 0.317, 0.8429, 0.1103], ["Mo", 0.817, 0.5104, 0.0533], ["S", 0.4843, 0.1773, 0.9944], ["S", 0.4819, 0.1765, 0.1112], ["Mo", 0.9845, 0.8436, 0.0523], ["S", 0.6504, 0.5097, 0.9944], ["S", 0.6495, 0.5112, 0.111], ["Mo", 0.9839, 0.3437, 0.0528], ["S", 0.6509, 0.0118, 0.9943], ["S", 0.6502, 0.0093, 0.1103], ["Be", 0.6937, 0.9181, 0.2718], ["Be", 0.0166, 0.0391, 0.7952], ["O", 0.1267, 0.2702, 0.3124], ["O", 0.0256, 0.0616, 0.5636], ["O", 0.5874, 0.0453, 0.3743], ["O", 0.9159, 0.9822, 0.4728], ["O", 0.3671, 0.4493, 0.5], ["Si", 0.2924, 0.5514, 0.8225], ["O", 0.717, 0.8833, 0.3903], ["O", 0.6784, 0.8533, 0.2146], ["Si", 0.7768, 0.2286, 0.2787], ["O", 0.1485, 0.4287, 0.8467], ["O", 0.8817, 0.1945, 0.4394], ["O", 0.4481, 0.1222, 0.7331], ["O", 0.6131, 0.743, 0.5518], ["O", 0.3349, 0.0032, 0.5602], ["O", 0.3216, 0.9752, 0.3805], ["O", 0.5495, 0.1557, 0.8257], ["O", 0.5255, 0.243, 0.3866], ["Si", 0.4751, 0.5549, 0.7445], ["Si", 0.9903, 0.9473, 0.5182], ["O", 0.6117, 0.8545, 0.804], ["O", 0.9837, 0.8995, 0.6898], ["Si", 0.6612, 0.211, 0.3797], ["Si", 0.7533, 0.7732, 0.5814], ["O", 0.7396, 0.5376, 0.7041], ["O", 0.244, 0.6205, 0.7774], ["O", 0.9102, 0.3723, 0.5162], ["O", 0.4473, 0.004, 0.6468], ["O", 0.7015, 0.268, 0.4404], ["O", 0.3891, 0.8671, 0.306], ["O", 0.5765, 0.4183, 0.4684], ["Si", 0.8804, 0.3004, 0.7477], ["O", 0.293, 0.6021, 0.3281], ["Si", 0.9757, 0.9767, 0.2628], ["Si", 0.0056, 0.4386, 0.8487], ["O", 0.3941, 0.6666, 0.8614], ["O", 0.6018, 0.371, 0.7641], ["Si", 0.9867, 0.3497, 0.5627], ["O", 0.7055, 0.0636, 0.2775], ["O", 0.4593, 0.9185, 0.8709], ["Be", 0.303, 0.6216, 0.3829], ["O", 0.9267, 0.3615, 0.9002], ["O", 0.9426, 0.421, 0.704], ["O", 0.5485, 0.4213, 0.5662], ["O", 0.4319, 0.7972, 0.3964], ["O", 0.0343, 0.4574, 0.6095], ["O", 0.4205, 0.136, 0.474], ["O", 0.5908, 0.1997, 0.5778], ["Si", 0.5839, 0.8215, 0.4242], ["Si", 0.2169, 0.3015, 0.5124], ["O", 0.5243, 0.6593, 0.4423], ["Si", 0.0795, 0.4721, 0.6682], ["O", 0.3786, 0.6936, 0.5139], ["O", 0.6936, 0.2898, 0.2459], ["O", 0.8761, 0.7977, 0.5415], ["O", 0.1178, 0.0836, 0.8409], ["O", 0.7692, 0.4457, 0.616], ["Be", 0.7178, 0.5437, 0.7678], ["Si", 0.1336, 0.1475, 0.3426], ["O", 0.4824, 0.5548, 0.2162], ["Si", 0.4791, 0.0359, 0.5886], ["Be", 0.3555, 0.1249, 0.3786], ["Si", 0.0461, 0.7974, 0.7029], ["O", 0.1372, 0.9621, 0.4991], ["Si", 0.3716, 0.585, 0.4706], ["O", 0.9625, 0.1058, 0.6625], ["O", 0.8191, 0.5917, 0.8104], ["O", 0.3725, 0.482, 0.7922], ["O", 0.1331, 0.2285, 0.4616], ["O", 0.0489, 0.6014, 0.8445], ["O", 0.3862, 0.3207, 0.8763], ["O", 0.4369, 0.6554, 0.7128], ["Si", 0.5335, 0.823, 0.5287], ["Si", 0.0689, 0.2765, 0.2558], ["O", 0.9876, 0.0755, 0.3808], ["O", 0.2208, 0.1931, 0.6704], ["Be", 0.5854, 0.4044, 0.705], ["Be", 0.8433, 0.2849, 0.4703], ["O", 0.1985, 0.6341, 0.6801], ["Be", 0.8594, 0.9322, 0.6825], ["O", 0.1509, 0.3768, 0.6817], ["Si", 0.982, 0.6867, 0.8167], ["Si", 0.4079, 0.0289, 0.8488], ["Si", 0.3938, 0.7253, 0.2906], ["O", 0.8372, 0.9265, 0.2987], ["O", 0.2874, 0.214, 0.5348], ["O", 0.9822, 0.6789, 0.6591], ["O", 0.3026, 0.0291, 0.893], ["O", 0.7971, 0.9177, 0.613], ["O", 0.7323, 0.8823, 0.7134], ["Si", 0.2956, 0.0773, 0.5165], ["Si", 0.0853, 0.216, 0.7047], ["O", 0.9412, 0.3084, 0.2628], ["Si", 0.3783, 0.9811, 0.7013], ["Si", 0.5513, 0.275, 0.4489], ["O", 0.638, 0.6465, 0.7654], ["Si", 0.9234, 0.0787, 0.6035], ["O", 0.9651, 0.2179, 0.7438], ["O", 0.2107, 0.9349, 0.6944], ["O", 0.8812, 0.1887, 0.5833], ["Si", 0.6047, 0.3435, 0.6015], ["O", 0.8747, 0.9046, 0.7947], ["O", 0.7718, 0.2892, 0.3368], ["Si", 0.1703, 0.976, 0.8509], ["O", 0.0433, 0.7405, 0.7582], ["O", 0.7111, 0.2068, 0.7423], ["Si", 0.7215, 0.8342, 0.7706], ["O", 0.6059, 0.9075, 0.4769], ["O", 0.8984, 0.3614, 0.8035], ["O", 0.108, 0.1133, 0.7456], ["O", 0.9657, 0.8563, 0.2255], ["Be", 0.51, 0.4385, 0.5148], ["O", 0.102, 0.0206, 0.3039], ["O", 0.3636, 0.6778, 0.2318], ["Be", 0.8366, 0.9513, 0.3554], ["O", 0.1324, 0.35, 0.5477], ["Si", 0.5837, 0.2171, 0.7687], ["Be", 0.3256, 0.5215, 0.2214], ["O", 0.5162, 0.3039, 0.6544], ["O", 0.4553, 0.4332, 0.7064], ["O", 0.1908, 0.3878, 0.2214], ["O", 0.5593, 0.7678, 0.2914], ["Si", 0.8139, 0.5829, 0.6503], ["O", 0.0052, 0.1165, 0.2324], ["O", 0.268, 0.1921, 0.3754], ["O", 0.532, 0.9327, 0.5677], ["Be", 0.3751, 0.3032, 0.6713], ["Si", 0.4251, 0.9236, 0.3628], ["O", 0.3858, 0.8577, 0.7291], ["Si", 0.3148, 0.6906, 0.7247], ["O", 0.0386, 0.8194, 0.855], ["O", 0.2497, 0.5388, 0.431], ["Be", 0.1492, 0.0471, 0.7], ["O", 0.7439, 0.6659, 0.6228], ["Be", 0.5042, 0.8101, 0.843], ["Be", 0.5441, 0.7153, 0.2322], ["O", 0.2795, 0.9669, 0.8082], ["Si", 0.9762, 0.1248, 0.4396], ["H", 0.5233, 0.496, 0.2163], ["H", 0.025, 0.8181, 0.2337], ["H", 0.6871, 0.9081, 0.1855], ["H", 0.6558, 0.2421, 0.2146], ["H", 0.3914, 0.8555, 0.8954], ["H", 0.2901, 0.2602, 0.8652], ["H", 0.4268, 0.3895, 0.85], ["H", 0.9816, 0.3381, 0.9221]]}, "structure_after_r2scan": {"lattice_angstrom": [[11.0, 0.0, 0.0], [-5.5, 9.526, 0.0], [0.0, 0.0, 26.648]], "sites_fractional": [["Mo", 0.1447, 0.6947, 0.0497], ["S", 0.8098, 0.3629, 0.9926], ["S", 0.8113, 0.3622, 0.1093], ["Mo", 0.3115, 0.0287, 0.0494], ["S", 0.9776, 0.6944, 0.9912], ["S", 0.9795, 0.6963, 0.1086], ["Mo", 0.145, 0.1954, 0.0497], ["S", 0.8117, 0.862, 0.991], ["S", 0.8123, 0.8624, 0.1075], ["Mo", 0.3112, 0.5283, 0.0496], ["S", 0.9783, 0.196, 0.9914], ["S", 0.9782, 0.1952, 0.1084], ["Mo", 0.4785, 0.8621, 0.0497], ["S", 0.144, 0.5279, 0.991], ["S", 0.1452, 0.5288, 0.1085], ["Mo", 0.478, 0.3619, 0.0496], ["S", 0.1446, 0.0286, 0.991], ["S", 0.1454, 0.0289, 0.1083], ["Mo", 0.6446, 0.6951, 0.0496], ["S", 0.3116, 0.3619, 0.9908], ["S", 0.3114, 0.3615, 0.1081], ["Mo", 0.8114, 0.029, 0.0496], ["S", 0.4783, 0.6953, 0.9909], ["S", 0.478, 0.6957, 0.1079], ["Mo", 0.6444, 0.1954, 0.0505], ["S", 0.3114, 0.8609, 0.9912], ["S", 0.3116, 0.8621, 0.1082], ["Mo", 0.8113, 0.5293, 0.0506], ["S", 0.4791, 0.1957, 0.9912], ["S", 0.4769, 0.195, 0.1085], ["Mo", 0.979, 0.8622, 0.0497], ["S", 0.6453, 0.5286, 0.9912], ["S", 0.6439, 0.5287, 0.1086], ["Mo", 0.9778, 0.3623, 0.0502], ["S", 0.645, 0.0299, 0.9912], ["S", 0.6448, 0.0282, 0.1086], ["Be", 0.6963, 0.9111, 0.272], ["Be", 0.0154, 0.037, 0.7976], ["O", 0.1308, 0.2656, 0.3122], ["O", 0.026, 0.058, 0.5654], ["O", 0.5883, 0.0391, 0.3764], ["O", 0.9197, 0.9838, 0.4736], ["O", 0.3716, 0.4469, 0.5003], ["Si", 0.2886, 0.5462, 0.8256], ["O", 0.7201, 0.8796, 0.3904], ["O", 0.6749, 0.8493, 0.2144], ["Si", 0.7783, 0.2207, 0.2805], ["O", 0.144, 0.4223, 0.849], ["O", 0.8886, 0.1954, 0.4382], ["O", 0.4504, 0.1191, 0.7339], ["O", 0.6051, 0.7293, 0.5516], ["O", 0.3362, 0.0024, 0.5623], ["O", 0.3229, 0.9685, 0.382], ["O", 0.5531, 0.1495, 0.8262], ["O", 0.5266, 0.2367, 0.388], ["Si", 0.4725, 0.5484, 0.7479], ["Si", 0.9904, 0.9452, 0.5193], ["O", 0.6047, 0.847, 0.8059], ["O", 0.9848, 0.8917, 0.6965], ["Si", 0.6623, 0.2048, 0.3812], ["Si", 0.7501, 0.7714, 0.5807], ["O", 0.7408, 0.5396, 0.7053], ["O", 0.2416, 0.617, 0.7807], ["O", 0.9107, 0.3659, 0.5167], ["O", 0.4471, 0.9966, 0.6482], ["O", 0.7023, 0.2605, 0.442], ["O", 0.3919, 0.8636, 0.3068], ["O", 0.579, 0.4123, 0.4699], ["Si", 0.8819, 0.299, 0.7452], ["O", 0.2927, 0.5978, 0.3283], ["Si", 0.9782, 0.9707, 0.2632], ["Si", 0.9998, 0.4303, 0.8489], ["O", 0.391, 0.6605, 0.8645], ["O", 0.6078, 0.3687, 0.7653], ["Si", 0.9926, 0.3501, 0.5629], ["O", 0.7107, 0.0564, 0.282], ["O", 0.4568, 0.9147, 0.8728], ["Be", 0.3051, 0.6159, 0.383], ["O", 0.9019, 0.3305, 0.8936], ["O", 0.9381, 0.4109, 0.6987], ["O", 0.5498, 0.4167, 0.5675], ["O", 0.4342, 0.7911, 0.3969], ["O", 0.0474, 0.4665, 0.6073], ["O", 0.4207, 0.13, 0.4752], ["O", 0.5937, 0.1962, 0.5807], ["Si", 0.5874, 0.8175, 0.4245], ["Si", 0.221, 0.2993, 0.5116], ["O", 0.5279, 0.6553, 0.4426], ["Si", 0.0819, 0.469, 0.6665], ["O", 0.3772, 0.6901, 0.5125], ["O", 0.6915, 0.2776, 0.2477], ["O", 0.8729, 0.7946, 0.5408], ["O", 0.117, 0.0807, 0.8429], ["O", 0.7716, 0.4474, 0.6174], ["Be", 0.7195, 0.5422, 0.7701], ["Si", 0.1372, 0.1427, 0.3423], ["O", 0.48, 0.5511, 0.2137], ["Si", 0.4801, 0.0317, 0.5899], ["Be", 0.3567, 0.1179, 0.3798], ["Si", 0.0491, 0.7902, 0.7068], ["O", 0.1373, 0.9582, 0.5007], ["Si", 0.3744, 0.5809, 0.4703], ["O", 0.9616, 0.0907, 0.6641], ["O", 0.8201, 0.5932, 0.8128], ["O", 0.3681, 0.4762, 0.7951], ["O", 0.1397, 0.2266, 0.4604], ["O", 0.0424, 0.5935, 0.8514], ["O", 0.4068, 0.305, 0.8682], ["O", 0.4334, 0.6475, 0.7157], ["Si", 0.5321, 0.8167, 0.5288], ["Si", 0.0704, 0.2713, 0.256], ["O", 0.991, 0.071, 0.3805], ["O", 0.2227, 0.1871, 0.6728], ["Be", 0.5887, 0.404, 0.7067], ["Be", 0.8465, 0.2811, 0.4702], ["O", 0.1976, 0.6284, 0.683], ["Be", 0.8699, 0.9338, 0.6926], ["O", 0.1495, 0.3694, 0.6794], ["Si", 0.9834, 0.6817, 0.8203], ["Si", 0.4094, 0.028, 0.8504], ["Si", 0.3932, 0.7203, 0.2904], ["O", 0.8396, 0.9177, 0.2989], ["O", 0.2887, 0.2112, 0.5354], ["O", 0.9849, 0.677, 0.6612], ["O", 0.3044, 0.0284, 0.8945], ["O", 0.7842, 0.9189, 0.6067], ["O", 0.7307, 0.8755, 0.7157], ["Si", 0.2957, 0.0734, 0.5178], ["Si", 0.087, 0.2113, 0.7048], ["O", 0.9422, 0.3021, 0.264], ["Si", 0.3805, 0.9762, 0.703], ["Si", 0.5526, 0.2687, 0.4503], ["O", 0.6356, 0.6411, 0.7686], ["Si", 0.9206, 0.0728, 0.6048], ["O", 0.9653, 0.2149, 0.7427], ["O", 0.2124, 0.9295, 0.6971], ["O", 0.892, 0.1955, 0.5884], ["Si", 0.6072, 0.3413, 0.6033], ["O", 0.8714, 0.9044, 0.7972], ["O", 0.7721, 0.2832, 0.3382], ["Si", 0.1723, 0.9754, 0.8527], ["O", 0.0482, 0.7312, 0.7617], ["O", 0.7125, 0.2018, 0.7429], ["Si", 0.7171, 0.8289, 0.7736], ["O", 0.6089, 0.9026, 0.4774], ["O", 0.9119, 0.3782, 0.7976], ["O", 0.1075, 0.1106, 0.7478], ["O", 0.9574, 0.8456, 0.2263], ["Be", 0.5134, 0.436, 0.516], ["O", 0.1061, 0.016, 0.3035], ["O", 0.36, 0.6727, 0.232], ["Be", 0.8397, 0.9469, 0.3553], ["O", 0.1354, 0.3476, 0.5462], ["Si", 0.5861, 0.2134, 0.7696], ["Be", 0.3234, 0.5183, 0.2196], ["O", 0.5197, 0.3032, 0.6565], ["O", 0.4547, 0.4268, 0.7101], ["O", 0.19, 0.383, 0.2211], ["O", 0.5583, 0.7616, 0.2905], ["Si", 0.8163, 0.5853, 0.6516], ["O", 0.0069, 0.111, 0.2331], ["O", 0.2708, 0.1864, 0.3754], ["O", 0.5302, 0.928, 0.5672], ["Be", 0.3773, 0.298, 0.6742], ["Si", 0.4266, 0.9176, 0.3638], ["O", 0.387, 0.8529, 0.7315], ["Si", 0.3131, 0.6853, 0.7278], ["O", 0.0424, 0.8179, 0.8568], ["O", 0.2521, 0.531, 0.4306], ["Be", 0.1517, 0.0422, 0.7035], ["O", 0.7505, 0.6719, 0.6239], ["Be", 0.4997, 0.8046, 0.8462], ["Be", 0.5443, 0.7098, 0.231], ["O", 0.2816, 0.9686, 0.8093], ["Si", 0.9815, 0.1237, 0.439], ["H", 0.5203, 0.4923, 0.2093], ["H", 0.0386, 0.8439, 0.214], ["H", 0.7358, 0.8722, 0.1859], ["H", 0.6737, 0.2484, 0.2132], ["H", 0.3935, 0.8595, 0.8999], ["H", 0.3074, 0.2615, 0.8606], ["H", 0.448, 0.3895, 0.8485], ["H", 0.9404, 0.2846, 0.9135]]}, "definitions": "The barrier for holes is the channel's valence edge less the insulator's, and that for electrons is the insulator's conduction edge less the channel's. By our own rule, the glass's valence edge passes over one filled level for every 20 anions, which in oxides usually puts it 0.2 to 0.7 eV under the highest, and with nitrogen can put it further. Its conduction edge passes over up to as many empty levels that are spread over fewer than ten atoms.", "run_times": ["r²SCAN and HSE06 on the channel in our DFT code, 2 runs (3 to 12 atoms): 8 to 30 s each on 16 vCPUs (AMD EPYC, Intel Xeon).", "melt, quench and vibrations of the glass with PET-MAD, 6 runs (124 atoms): 3,229 to 3,577 s each on 4 vCPUs (AMD EPYC).", "r²SCAN relaxation of the glass in our DFT code, 6 runs (124 atoms): 152 to 653 s each on 16 vCPUs (AMD EPYC).", "levels of the glass in our DFT code, once with HSE06 and twice with dielectric-dependent PBE0, 6 runs (124 atoms): 196 to 462 s each on 16 vCPUs (AMD EPYC, Intel Xeon).", "melt and quench of the film with PET-MAD, 16 runs (147 atoms): 2,085 to 3,299 s each on 4 vCPUs (AMD EPYC).", "relaxation of the sheet on the film with PET-MAD and D3, 16 runs (183 atoms): 360 to 866 s each on 4 vCPUs (AMD EPYC).", "r²SCAN+rVV10 relaxation of the stack in our DFT code, 16 runs (183 atoms): 58 to 315 s each on 16 vCPUs (AMD EPYC, Intel Xeon)."]}